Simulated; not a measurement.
{"formula": "Y4BSe3", "space_group": "Cmmm", "property": "relaxed structure and formation energy", "method": {"name": "r²SCAN", "program": "dft", "known_error": "On compounds other than oxides and halides in our tests, it missed measured formation enthalpies by 0.06 eV per atom and volumes by 1.6% on average. Its competing phases and elements may have used any of our builds. Put on one zero, their energies agreed within 0.13 meV per atom in nine of ten, but about one magnetic run in fifty ended in another state."}, "notes": ["A learned potential took the relaxation's first steps, and DFT finished it. No distortion of lower symmetry was looked for, except any that an order of spins or orbitals brings, so the crystal may be unstable against one.", "The hull is built from a list of measured and predicted phases of these elements, in the same method. Most of those were relaxed by a learned potential and then loosely by DFT, which in a few left the potential's cell as it was.", "In our tests the cohesive energies of 22 transition metals missed by 0.4 eV per atom on average, and a compound carries its elements' errors in proportion.", "The states at the Fermi level are averaged over about 0.1 eV.", "A label such as Y1 counts that element's sites, in the structure's order.", "Our list of phases has no other structure of this formula, so none was compared."], "values": {"formation_energy_eV_per_atom": -1.704, "energy_above_hull_meV_per_atom": 12, "cohesive_energy_eV_per_atom": 5.49, "band_gap_eV": 0.0, "states_at_fermi_level_per_eV_per_atom": 0.25, "unenhanced_sommerfeld_coefficient_mJ_per_K2_per_mol_of_atoms": 0.59, "density_g_per_cm3": 5.42, "volume_Å3_per_atom": 23.1, "magnetic_order": "none", "dimensions_of_bonding": 3, "is_polar": false, "nearest_neighbours_Å": {"Y–B": 2.6, "Y–Se": 2.86}, "neighbours": {"Y1": "2 B at 2.67 Å, 4 Se (2 at 2.86 and 2 at 3.03 Å) and 1 Y at 3.58 Å [YB₂Se₄ octahedron, angles 82 to 96°]", "Y2": "1 B at 2.60 Å and 5 Se (4 at 2.86 and 1 at 3.10 Å) [YBSe₅ octahedron, angles 85 to 95°]", "B": "6 Y (2 at 2.60 and 4 at 2.67 Å)", "Se1": "6 Y (4 at 3.03 and 2 at 3.10 Å)", "Se2": "6 Y at 2.86 Å"}, "lowest_mixture_of_other_formulas": [{"formula": "Y6BSe5", "space_group": "C2/m", "share_of_atoms": 0.9, "formation_energy_eV_per_atom": -1.854, "structure_is_from": "Alexandria"}, {"formula": "YB2", "space_group": "P6/mmm", "share_of_atoms": 0.075, "formation_energy_eV_per_atom": -0.629, "structure_is_from": "the Materials Project"}, {"formula": "Y", "share_of_atoms": 0.025}], "energy_above_that_mixture_meV_per_atom": 12}, "structure": {"cell": {"a": 8.155, "b": 11.397, "c": 3.977}, "sites": [["Y", "4g", 0.2807, 0, 0], ["Y", "4j", 0, 0.2718, 0.5], ["B", "2c", 0.5, 0, 0.5], ["Se", "2d", 0, 0, 0.5], ["Se", "4e", 0.25, 0.25, 0]], "relaxed_in": "r²SCAN", "before_relaxation": {"source": "a calculated one from the Alexandria database", "space_group": "Cmmm", "cell": {"a": 8.166, "b": 11.418, "c": 3.985}, "sites": [["Y", "4g", 0.2807, 0, 0], ["Y", "4j", 0, 0.2715, 0.5], ["B", "2c", 0.5, 0, 0.5], ["Se", "2d", 0, 0, 0.5], ["Se", "4e", 0.25, 0.25, 0]]}}, "notes_on_the_results": {"notes": ["Through its 4 Se, Y1 shares edges with 5 Y, and corners with 10 Y (Y–Se–Y 81 to 180°). Through its 5 Se, Y2 shares edges with 8 Y, and corners with 9 Y (Y–Se–Y 81 to 180°). That count leaves out B.", "The formation energy is relative to hcp Y (ferromagnetic in r²SCAN, unlike the real metal; the moments lower that metal by about 40 meV per Y atom), α-rhombohedral B and trigonal Se.", "The relaxed crystal is itself among the listed phases, one from Alexandria.", "No lower state came from starting with parallel spins."]}, "run_times": {"relaxation_and_ground_state": ["The learned potential PET-MAD, first guess at the structure, which DFT may not use (8 atoms): 10 s on 4 vCPUs (Intel Xeon).", "r²SCAN single point, 5 runs (8 atoms): from 6 s (180 k-points, light settings) to 20 s (180 k-points, spin-polarised, light settings) on 4 vCPUs, summing to 71 s.", "r²SCAN relaxation (8 atoms, 224 k-points, 5 steps): 16 s on 4 vCPUs (AMD EPYC 9R45).", "r²SCAN single point with band energies (8 atoms, 240 k-points, bands at 208 k-points): 9 s on 16 vCPUs (AMD EPYC).", "Together these used 8.9 vCPU-minutes."]}}